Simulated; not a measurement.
{"material": "amorphous SiO₂/largely crystalline HfO₂ with an oxide layer of 75% Lu and 25% Al", "family": "dipole layers between amorphous silica and largely crystalline hafnia", "design": {"dopant": "Al", "codopant": "Lu", "share": 75}, "added_cations_1e14_per_cm2": {"Al": 1.81, "Lu": 5.44}, "method": "Learned potentials made this structure. NEP89 quenched the two films, and PET-MAD relaxed them, and then, with every mass set to 25 u, melted the middle of the stack at 5000 K, held it at 3200 K for 4.5 ps, cooled it to 1400 K in 9 ps and then to 100 K, and relaxed it. r²SCAN at 500 eV (PAW, Γ point, dipole correction) then relaxed it for up to 12 steps, towards 0.12 eV/Å. Atoms tagged 0 stayed where the potentials put them, and those tagged 2 moved as one body. The undoped stacks' and crystalline oxides' values were calculated beforehand in the DFT code, with the same PAW files. A threshold shift is the vacuum step of a blank, which is the same stack with a layer of HfO₂, less this stack's.", "check_against_measurements": "This method missed its check: for six elements, differences between mean shifts were 0.32 V off, where 0.25 was allowed and predicting no change gives 0.44. That supports a large change's direction, and not its size. The other quantities are unchecked. Measured with Al alone, in other stacks: +40 mV for each 10¹⁴/cm² (Suarez-Segovia et al., IEEE Electron Device Letters), and +0.12 V for 0.56 nm of its oxide (Zheng et al., IEEE Transactions on Electron Devices, 2022). No measured shift was compared for Lu.", "limits": "There is no silicon channel, gate metal or fixed charge, and the layer was put at the interface by hand. The potentials have no explicit long-range electrostatics. PET-MAD's energies favour large dipoles more than r²SCAN's do, so it probably exaggerates differences between layers. The slab's free faces can set its gap. The melt's height is fixed by an assumed volume for each oxide, which the added thickness mostly repeats.", "note": "This is one small glass. Its step scatters from glass to glass by 0.6 to 1.2 V, depending on the layer, so only the mean of many is a prediction. A state's shares are as the DFT code divides it among the atoms, and another division would give other shares.", "zero_of_the_shifts": "The blank only adds HfO₂ to HfO₂, which should shift nothing, yet its vacuum step lies 0.26 ± 0.05 V from that of the stack with no layer, for an unknown cause. So the zero of these shifts is unsure by about that much, and those from the blank were mostly more negative than the measured ones. This layer's mean shift is negative from the blank and positive from the stack with no layer, so the calculation doesn't show which way it moves a threshold.", "threshold_shift_of_all_cells_V": {"mean": -0.116, "standard_error": 0.075, "cells": 128, "mean_from_the_stack_with_no_layer": 0.149}, "r2SCAN": {"vacuum_step_hafnia_less_silica_eV": -1.755, "slab_gap_eV": 3.447, "highest_filled_state_shares": {"Si": 0.04, "O": 0.94, "Hf": 0.0, "Lu": 0.02, "Al": 0.0}, "lowest_empty_state_shares": {"Si": 0.01, "O": 0.41, "Hf": 0.57, "Lu": 0.02, "Al": 0.0}, "threshold_shift_V": -0.162, "largest_force_left_eV_per_angstrom": 0.12, "dopants": {"Al": {"effective_coordination_number": 4.45, "oxygen_bond_angstrom": 1.794, "share_of_its_oxygens_on_Si": 0.44, "share_of_its_oxygens_on_Hf": 0.78}, "Lu": {"effective_coordination_number": 5.21, "oxygen_bond_angstrom": 2.21, "share_of_its_oxygens_on_Si": 0.38, "share_of_its_oxygens_on_Hf": 0.72}}, "Si_O_Si_bridges": 39, "oxygens_on_one_Si": 18, "O_O_bonds": 0}, "structure_from_the_learned_potentials": {"cell_angstrom": [10.5, 10.5, 29.0], "elements": "Si Si O O Si O Si O O O O O Si O O O Si O O O O Si O O Si O O O O O Si O O O O O O Si O O Si O O O Si O O O O O O Si O Si O O O Si O Si Si O Si Si Si Si Si O Si O Si O O O O Hf O Hf O O Hf O O Hf Hf Hf O Hf Hf O Hf O O O O O O O O Hf Hf O O O Hf Hf O Hf O O O O O Hf O O Hf Hf O O O Hf O O O O O Hf O O O Hf Hf O O O O Hf Hf Hf O O O O O Lu Al O O O Lu Al O O Lu Lu Lu O O O Lu O O O", "tags": "11101100101010010100111100111001100011101110011100100000011110100000011022212222111112112111122221212221221222112112221111211121112221221121212111111111111111111111", "positions_angstrom": [[6.653, 6.204, 14.948], [10.244, 9.162, 10.438], [9.741, 7.644, 10.009], [8.092, 8.083, 7.8], [0.297, 3.074, 9.062], [9.295, 10.292, 9.774], [3.524, 4.917, 7.826], [3.116, 3.634, 6.881], [2.299, 5.877, 17.62], [4.098, 6.416, 5.334], [4.122, 3.191, 11.561], [0.769, 2.7, 5.905], [0.971, 6.614, 18.346], [2.774, 8.664, 6.304], [2.64, 6.227, 7.467], [7.733, 1.835, 9.659], [5.498, 5.743, 5.966], [0.574, 4.526, 9.621], [1.29, 6.825, 5.378], [4.812, 10.078, 5.898], [1.252, 9.52, 9.917], [4.44, 4.706, 10.775], [6.698, 5.12, 16.222], [3.147, 0.74, 10.636], [6.309, 0.128, 6.092], [5.06, 5.32, 7.473], [2.452, 7.593, 12.744], [2.629, 5.067, 13.592], [3.633, 4.548, 9.402], [6.863, 2.955, 7.535], [2.055, 2.389, 6.861], [5.25, 1.879, 9.528], [5.604, 7.332, 15.398], [10.346, 6.828, 7.719], [1.585, 2.335, 8.419], [8.13, 5.674, 8.813], [6.151, 5.44, 13.545], [5.563, 9.974, 13.141], [3.55, 8.552, 10.438], [6.619, 6.899, 5.91], [8.957, 1.223, 10.443], [10.216, 2.228, 10.34], [4.06, 6.147, 11.423], [3.594, 10.123, 8.333], [2.75, 7.057, 6.073], [7.958, 6.553, 11.873], [6.053, 4.778, 10.924], [4.918, 8.567, 12.586], [6.418, 1.572, 5.333], [9.166, 7.465, 5.478], [5.318, 0.705, 12.024], [3.431, 10.082, 6.727], [10.021, 4.987, 5.968], [7.791, 7.989, 6.193], [2.642, 0.963, 6.363], [6.151, 4.342, 5.359], [6.517, 0.387, 7.677], [1.617, 6.313, 13.398], [8.117, 6.763, 14.794], [2.853, 9.864, 9.789], [4.487, 1.612, 10.937], [9.66, 3.036, 7.888], [7.005, 5.297, 12.142], [9.029, 7.041, 8.639], [10.364, 6.546, 6.108], [6.956, 3.012, 5.902], [6.589, 1.735, 8.563], [8.534, 3.008, 5.506], [9.867, 3.431, 6.313], [8.547, 1.139, 12.014], [3.762, 7.711, 11.809], [7.341, 9.453, 5.64], [5.96, 7.379, 23.661], [8.352, 9.128, 21.654], [3.152, 0.378, 23.608], [3.99, 3.536, 13.987], [5.631, 2.129, 21.85], [9.769, 0.375, 22.139], [5.959, 0.379, 23.661], [3.103, 9.13, 21.652], [3.549, 5.877, 19.507], [9.709, 9.204, 14.416], [4.818, 6.287, 17.951], [10.464, 2.09, 19.335], [7.772, 2.585, 13.54], [7.104, 9.128, 23.238], [1.638, 0.646, 19.633], [2.464, 3.77, 16.891], [4.518, 7.379, 22.134], [0.666, 8.183, 17.91], [1.635, 9.186, 19.789], [1.086, 0.382, 16.072], [7.589, 7.068, 18.541], [5.631, 5.628, 21.849], [3.102, 2.13, 21.652], [0.71, 0.375, 23.664], [3.102, 5.632, 21.652], [3.361, 1.855, 17.215], [8.4, 3.88, 23.613], [8.785, 5.621, 19.536], [1.856, 5.626, 23.239], [5.959, 3.88, 23.663], [0.38, 9.127, 21.851], [4.133, 4.014, 19.854], [7.105, 5.628, 23.24], [1.855, 2.126, 23.239], [1.078, 3.567, 15.674], [7.104, 2.128, 23.24], [0.71, 3.877, 23.667], [3.151, 3.878, 23.607], [4.671, 7.436, 20.119], [10.219, 5.663, 18.138], [8.352, 2.13, 21.655], [5.065, 9.228, 19.128], [4.977, 10.363, 14.616], [3.152, 7.379, 23.61], [9.768, 7.376, 22.14], [4.519, 3.88, 22.135], [3.1, 8.851, 18.6], [9.683, 3.805, 20.061], [8.545, 3.456, 15.182], [7.609, 3.248, 16.922], [0.38, 5.627, 21.852], [6.928, 9.763, 18.614], [9.712, 0.109, 19.807], [1.708, 6.88, 19.792], [0.379, 2.127, 21.854], [3.284, 0.416, 15.764], [9.347, 2.342, 17.659], [9.028, 9.418, 16.989], [0.712, 7.376, 23.664], [1.856, 9.125, 23.238], [9.768, 3.876, 22.14], [5.893, 2.777, 13.848], [8.401, 7.379, 23.614], [8.401, 0.377, 23.612], [4.552, 0.368, 20.013], [8.707, 9.011, 18.9], [4.519, 0.38, 22.136], [0.457, 8.961, 15.884], [5.63, 9.129, 21.848], [1.552, 3.142, 18.693], [8.352, 5.631, 21.654], [3.084, 1.86, 14.396], [4.894, 9.516, 17.066], [9.524, 5.281, 10.748], [8.872, 10.262, 13.215], [2.528, 8.977, 15.589], [0.333, 5.981, 12.401], [0.818, 7.034, 14.683], [3.874, 7.638, 16.476], [6.49, 5.91, 17.805], [9.626, 7.476, 20.042], [7.148, 9.764, 13.463], [10.267, 1.998, 15.731], [3.334, 2.015, 19.407], [9.437, 7.35, 13.359], [9.874, 9.222, 12.014], [8.858, 1.091, 14.421], [8.154, 4.076, 12.2], [6.845, 10.087, 16.235], [7.302, 4.501, 18.594], [4.042, 4.235, 15.798], [6.684, 1.613, 16.659]]}, "structure_after_r2SCAN": {"cell_angstrom": [10.5, 10.5, 29.0], "elements": "Si Si O O Si O Si O O O O O Si O O O Si O O O O Si O O Si O O O O O Si O O O O O O Si O O Si O O O Si O O O O O O Si O Si O O O Si O Si Si O Si Si Si Si Si O Si O Si O O O O Hf O Hf O O Hf O O Hf Hf Hf O Hf Hf O Hf O O O O O O O O Hf Hf O O O Hf Hf O Hf O O O O O Hf O O Hf Hf O O O Hf O O O O O Hf O O O Hf Hf O O O O Hf Hf Hf O O O O O Lu Al O O O Lu Al O O Lu Lu Lu O O O Lu O O O", "tags": "11101100101010010100111100111001100011101110011100100000011110100000011022212222111112112111122221212221221222112112221111211121112221221121212111111111111111111111", "positions_angstrom": [[6.758, 6.114, 14.853], [10.244, 9.225, 10.348], [9.667, 7.752, 9.961], [8.092, 8.083, 7.8], [0.331, 3.142, 9.017], [9.397, 10.467, 9.732], [3.524, 4.917, 7.826], [3.116, 3.634, 6.881], [2.161, 5.63, 17.437], [4.098, 6.416, 5.334], [4.044, 3.062, 11.5], [0.769, 2.7, 5.905], [0.867, 6.402, 18.143], [2.774, 8.664, 6.304], [2.64, 6.227, 7.467], [7.674, 1.847, 9.732], [5.498, 5.743, 5.966], [0.595, 4.618, 9.496], [1.29, 6.825, 5.378], [4.812, 10.078, 5.898], [1.255, 9.502, 9.825], [4.388, 4.579, 10.74], [6.712, 4.972, 16.065], [3.165, 0.596, 10.666], [6.309, 0.128, 6.092], [5.06, 5.32, 7.473], [2.25, 7.405, 12.483], [2.405, 4.855, 13.357], [3.586, 4.47, 9.371], [6.863, 2.955, 7.535], [2.055, 2.389, 6.861], [5.214, 1.842, 9.479], [5.827, 7.292, 15.455], [10.346, 6.828, 7.719], [1.585, 2.335, 8.419], [8.13, 5.674, 8.813], [6.108, 5.482, 13.468], [5.595, 9.763, 12.939], [3.504, 8.395, 10.291], [6.619, 6.899, 5.91], [8.966, 1.322, 10.48], [10.108, 2.481, 10.365], [4.053, 6.019, 11.401], [3.594, 10.123, 8.333], [2.75, 7.057, 6.073], [7.903, 6.368, 11.692], [5.995, 4.612, 10.872], [4.689, 8.463, 12.533], [6.418, 1.572, 5.333], [9.166, 7.465, 5.478], [5.4, 0.616, 11.933], [3.431, 10.082, 6.727], [10.021, 4.987, 5.968], [7.791, 7.989, 6.193], [2.642, 0.963, 6.363], [6.151, 4.342, 5.359], [6.517, 0.387, 7.677], [1.444, 6.127, 13.163], [8.248, 6.576, 14.639], [2.855, 9.776, 9.747], [4.488, 1.508, 10.89], [9.66, 3.036, 7.888], [6.924, 5.17, 12.089], [9.029, 7.041, 8.639], [10.364, 6.546, 6.108], [6.956, 3.012, 5.902], [6.589, 1.735, 8.563], [8.534, 3.008, 5.506], [9.867, 3.431, 6.313], [8.644, 1.16, 12.076], [3.636, 7.569, 11.677], [7.341, 9.453, 5.64], [5.82, 7.21, 23.482], [8.212, 8.959, 21.475], [3.012, 0.21, 23.43], [3.749, 3.333, 13.846], [5.491, 1.96, 21.671], [9.629, 0.206, 21.96], [5.82, 0.211, 23.483], [2.963, 8.961, 21.473], [3.428, 5.68, 19.3], [9.698, 9.187, 14.287], [4.725, 6.112, 17.767], [10.354, 1.909, 19.252], [7.527, 2.415, 13.538], [6.964, 8.959, 23.06], [1.536, 0.452, 19.494], [2.147, 3.465, 16.696], [4.378, 7.21, 21.956], [0.533, 7.948, 17.661], [1.468, 8.999, 19.62], [1.116, 0.085, 15.961], [7.54, 6.946, 18.325], [5.491, 5.459, 21.67], [2.962, 1.961, 21.473], [0.57, 0.207, 23.486], [2.962, 5.463, 21.474], [3.203, 1.66, 17.044], [8.26, 3.711, 23.434], [8.688, 5.482, 19.373], [1.716, 5.457, 23.061], [5.82, 3.711, 23.484], [0.241, 8.959, 21.673], [4.033, 3.84, 19.706], [6.965, 5.459, 23.061], [1.715, 1.958, 23.061], [0.784, 2.946, 15.538], [6.965, 1.959, 23.061], [0.57, 3.708, 23.489], [3.011, 3.71, 23.429], [4.523, 7.256, 19.934], [10.106, 5.448, 17.967], [8.212, 1.961, 21.476], [4.897, 9.06, 18.952], [5.18, 10.203, 14.46], [3.012, 7.21, 23.432], [9.628, 7.208, 21.961], [4.379, 3.711, 21.956], [2.94, 8.685, 18.432], [9.552, 3.652, 19.899], [8.462, 3.111, 15.123], [7.542, 3.108, 16.893], [0.24, 5.458, 21.674], [6.782, 9.565, 18.461], [9.602, -0.074, 19.68], [1.589, 6.697, 19.591], [0.24, 1.958, 21.676], [3.241, 0.195, 15.618], [9.217, 2.074, 17.6], [8.979, 9.497, 16.86], [0.572, 7.208, 23.486], [1.717, 8.957, 23.06], [9.628, 3.708, 21.962], [5.693, 2.823, 13.797], [8.261, 7.21, 23.435], [8.261, 0.208, 23.433], [4.44, 0.2, 19.842], [8.584, 8.873, 18.701], [4.38, 0.211, 21.958], [0.495, 8.677, 15.652], [5.49, 8.961, 21.67], [1.424, 2.957, 18.589], [8.212, 5.462, 21.476], [3.052, 1.556, 14.194], [4.72, 9.429, 16.894], [9.353, 4.959, 10.622], [8.714, 10.124, 13.087], [2.543, 8.727, 15.296], [0.133, 5.819, 12.222], [0.717, 6.88, 14.467], [3.908, 7.46, 16.251], [6.414, 5.805, 17.612], [9.539, 7.341, 19.859], [7.153, 9.313, 12.845], [9.931, 1.359, 15.7], [3.235, 1.847, 19.225], [9.325, 7.323, 13.054], [9.898, 9.267, 11.922], [8.137, 0.665, 14.484], [8.0, 3.908, 12.222], [6.766, 10.068, 16.135], [7.17, 4.411, 18.486], [3.698, 4.077, 15.636], [6.476, 1.569, 16.717]]}, "run_times": ["melt and quench of 2 cells with the learned potential PET-MAD, 64 runs (164 atoms): 2,341 to 5,345 s each on 4 vCPUs (AMD EPYC, Intel Xeon).", "r²SCAN relaxation, 128 runs (164 atoms): 129 to 1,800 s each on 16 vCPUs (AMD EPYC, Intel Xeon).", "HSE06 single point, 4 runs (164 atoms): 453 to 1,175 s each on 16 vCPUs (AMD EPYC, Intel Xeon)."]}